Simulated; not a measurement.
{"formula": "Hf5TaFe4", "space_group": "P4/mmm", "property": "magnetocrystalline anisotropy and orbital moments", "method": {"name": "r²SCAN with spin–orbit coupling, in the projected form, by second variation, summed by tetrahedra", "program": "dft", "known_error": "On 20 ferromagnetic metals in our tests, given their measured structures and orders, it had the measured easy direction for 16 and the anisotropy constant within a factor of two for 10, but another order can reverse its sign. r²SCAN has no unique form for spins that can tilt. On 60 random magnets with small cells, in the DFT code but with smearing, older PAW data and coarser k-meshes, the spin–orbit part in its multicollinear form, which we trust less, differed from the projected form's by a median of 21%, and had the other sign for 6. In the projected form, second variation came within 10% of self-consistent runs for 56 of the 58 of those that had both."}, "notes": ["The anisotropy is for 0 K, and includes the dipolar energy. We haven't tested the orbital moments against measurements.", "The remaining notes are on the crystal's structure and ground state.", "r²SCAN puts the magnetic metals Cr, Fe and Co too low in energy beside many of their compounds, so one that has been made can seem unstable, most of all where that element is among its competing phases.", "r²SCAN can give a metal moments that are too large, or that the real one lacks, and can choose the wrong order."], "caution": "Some of these results are doubtful; see the notes after them.", "structure": {"cell": {"a": 3.156, "c": 16.457}, "sites": [["Hf", "1a", 0, 0, 0], ["Hf", "2g", 0, 0, 0.1886], ["Hf", "2g", 0, 0, 0.3771], ["Ta", "1d", 0.5, 0.5, 0.5], ["Fe", "2h", 0.5, 0.5, 0.0948], ["Fe", "2h", 0.5, 0.5, 0.2847]], "relaxed_in": "r²SCAN", "starting_structure": "a calculated one from the Alexandria database"}, "values": {"anisotropy_constant_MJ_per_m3": 0.0088, "anisotropy_energy_meV_per_magnetic_atom": 0.0023, "easy_axis": "c", "direction_is_clear_of_the_k_point_error": false, "orbital_moments_μB": {"spins along c": {"Hf3": -0.016, "Ta": -0.028, "Fe1": 0.011, "Fe2": 0.017}, "spins along a": {"Hf3": -0.02, "Ta": -0.011, "Fe1": 0.006, "Fe2": 0.019}}}, "ground_state": {"method": "r²SCAN", "program": "dft", "energy_above_hull_meV_per_atom": 84, "magnetic_order": "antiferromagnetic"}, "notes_on_the_results": {"notes": ["In the calculated order, spins are opposed in all of the Fe1–Fe1 pairs at 3.12 Å and in all of the Fe1–Fe2 pairs at 3.13 Å. An element's sites are numbered as they come in the structure. The real crystal's pattern can be another.", "Spin–orbit coupling is added to the collinear state by second variation. In r²SCAN the spin moments within atomic spheres are Hf3 ±0.14, Ta ±0.04, Fe1 ±1.13, Fe2 ±1.19 μB.", "The easy axis comes out as c. Spins at right angles to it, along a, cost 0.0023 meV per magnetic atom more, so K = 0.009 MJ/m³, to within about 0.111 from the k-points and how they are summed. K is too near its error, so which direction is easier isn't settled.", "In meV per magnetic atom, the energy along a less that along c is made of −0.046 from spin–orbit coupling in second variation with smearing, +0.057 from removing the smearing and −0.009 from the dipolar fields between the atoms (without a sample's shape). Half the change in each element's spin–orbit energy is Hf +0.127, Ta −0.296, Fe +0.084. That splits what two elements cause together equally between them, and would add up to the first part if second order were exact. The shares leave out what removing the smearing adds, so they are at best a rough guide to which element causes the anisotropy.", "Orbital moments are means over a site's atoms, projected on orthogonalised (Löwdin) atomic orbitals, in second variation, and positive where parallel to the atom's spin.", "The elements' parts nearly cancel, so second variation may be far off a self-consistent result.", "The dipolar part is summed over the spin density of the run without spin–orbit coupling. It leaves out each atom's field on itself, taking an atom to be all the points that lie nearest to it. With touching spheres as the atoms, it would be −0.0075 meV per magnetic atom, in place of −0.0087.", "In its projected form, r²SCAN sees the spin density only along the direction that is being tested, so a tilt of the spins away from that direction has no exchange field.", "By the DFT code's own check, second variation's spin–orbit part may be off even in sign, through terms of higher order in the coupling or too coarse a k-mesh.", "The finest k-mesh has 4,374 points. The directions' energies are summed on it by tetrahedra, which have no smearing but converge more slowly with the k-mesh. The density, the spin and orbital moments and the elements' shares have a Gaussian smearing of 0.1 eV. The PAW data and the cutoff, of 561 eV, are the defaults of the DFT code."]}, "run_times": {"this_property": ["r²SCAN single point (20 atoms, 162 k-points, spin-polarised): 56 s on 16 vCPUs (Intel Xeon).", "NumPy and SciPy, dipolar sum over the spin density: 8 s on 16 vCPUs (Intel Xeon).", "r²SCAN single point with force-theorem magnetic anisotropy, continued from the converged state, 3 runs (20 atoms, 162 k-points, spin-polarised): from 2.3 min to 13 min (4,374-point k-mesh for the non-self-consistent bands) on 16 vCPUs (Intel Xeon), summing to 21 min.", "Together these used 5.9 vCPU-hours."]}}